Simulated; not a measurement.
{"formula": "Au6Zn8Sn", "space_group": "R-3", "property": "electric field gradients and quadrupole couplings", "method": {"name": "r²SCAN", "program": "dft", "known_error": "These runs use's own PAW data, which differ from the ground state's."}, "notes": ["The gradients are for atoms at rest. Vzz is the tensor's principal value of largest size. A coupling is the size of eQVzz/h, for the isotope's tabulated quadrupole moment Q (Stone, IAEA, INDC(NDS)-0833, 2021). A site's number counts its element's sites in the structure's order.", "Spin–orbit coupling is left out, which can move the gradients at and beside Au and Sn. In our tests it moved some heavy elements' by next to nothing, and Bi's in Bi₂Se₃ by over half."], "caution": "Some of these results are doubtful; see the notes after them.", "structure": {"cell": {"a": 7.568, "c": 16.211}, "sites": [["Au", "18f", 0.0003, 0.3476, 0.9418], ["Zn", "6c", 0, 0, 0.3338], ["Zn", "18f", 0.0019, 0.6704, 0.8815], ["Sn", "3a", 0, 0, 0]], "relaxed_in": "r²SCAN", "starting_structure": "a calculated one from the Alexandria database"}, "values": {"sites": {"Au": {"Vzz_1e21_V_per_m2": -10.2, "asymmetry": 0.59, "Vzz_axis": "at 37° to its shortest bond (to Zn)", "isotope": "197Au", "quadrupole_coupling_size_MHz": 135, "highest_NQR_line_MHz": 71.2}, "Zn1": {"Vzz_1e21_V_per_m2": 6.72, "asymmetry": 0.0, "isotope": "67Zn", "quadrupole_coupling_size_MHz": 19.8, "highest_NQR_line_MHz": 5.95}, "Zn2": {"Vzz_1e21_V_per_m2": -4.27, "asymmetry": 0.25, "isotope": "67Zn", "quadrupole_coupling_size_MHz": 12.6, "highest_NQR_line_MHz": 3.73}, "Sn": {"Vzz_1e21_V_per_m2": 15.4, "asymmetry": 0.0}}}, "ground_state": {"method": "r²SCAN", "program": "dft", "energy_above_hull_meV_per_atom": 28, "magnetic_order": "none"}, "notes_on_the_results": {"notes": ["By Löwdin's projections in the DFT code, Au's d orbitals hold 9.76 electrons, and dxy + dx²−y² − (dxz + dyz)/2 − dz² is 0.00, with z along the axis of Vzz. These counts move charge from anions to cations, so they compare only between sites with like neighbours, and to about 0.03 electron. A positive imbalance makes Vzz more positive, but uneven p orbitals, which aren't counted, often outweigh it.", "The gradient at Au is less sure than the known error says. Those of linear gold(I) were 11 to 38% too small, and those of square-planar gold(III) up to 1.9 mm/s off, most of all where the measured one is near zero.", "At Zn1, Zn2 and Sn, a coarser mesh of k-points may change the gradient by up to a quarter, or by 0.04 × 10²¹ V/m² where it is small."]}, "run_times": {"this_property": ["r²SCAN single point with electric field gradients (15 atoms, 9×9×9 k-mesh): 4.3 min on 4 vCPUs (Intel Xeon).", "r²SCAN single point with electric field gradients on a coarser k-mesh as a check (15 atoms, 324 k-points): 47 s on 4 vCPUs (Intel Xeon).", "r²SCAN single point (15 atoms, 324 k-points): 25 s on 16 vCPUs (Intel Xeon).", "Together these used 27 vCPU-minutes."]}}